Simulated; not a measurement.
{"formula": "CaMn6AlGe5", "space_group": "Cm", "property": "magnetic moments under pressure", "method": {"name": "r²SCAN, from cells of slightly less and more volume with the shape and atoms relaxed, at 0 K", "program": "dft", "known_error": "In our tests of r²SCAN on three strongly magnetic metals, the net moment's fall with pressure was within 12% of the measured one in two of them, but three times too small in YFe₂, and in 29 crystals whose d ln m/d ln V was 1 or more, another meta-GGA found no magnetic order in half, and typically differed by a factor of two in the rest."}, "notes": ["r²SCAN can give V, Cr or Mn moments that are too large, or that the real metal lacks, and may then make it far too soft. In one test, on ten metals in which a third or more of the atoms were of those elements and had at least 1 μB, three bulk moduli were 24 to 43% below the measured ones, and the rest within 18%.", "The remaining notes are on the crystal's structure and ground state.", "A non-collinear magnetic order, of which none was calculated, may be lower.", "r²SCAN can give a metal moments that are too large, or that the real one lacks, and can choose the wrong order.", "r²SCAN's large moments on Mn made several metals' volumes over 5% too large in our tests."], "values": {"log_moment_slope_with_log_volume": 1.17, "hydrostatic_bulk_modulus_GPa": 68.0}, "structure": {"cell": {"a": 9.272, "b": 5.422, "c": 8.194, "beta": 90}, "sites": [["Ca", "2a", 0, 0, 0], ["Mn", "2a", 0.499, 0, 0.7315], ["Mn", "2a", 0.4997, 0, 0.2443], ["Mn", "4b", 0.2508, 0.249, 0.7413], ["Mn", "4b", 0.2521, 0.2501, 0.2371], ["Al", "2a", 0.0055, 0, 0.3537], ["Ge", "2a", 0.0058, 0, 0.6564], ["Ge", "2a", 0.3225, 0, 0.4846], ["Ge", "2a", 0.335, 0, 0.9918], ["Ge", "2a", 0.662, 0, 0.9933], ["Ge", "2a", 0.6735, 0, 0.4823]], "relaxed_in": "r²SCAN", "starting_structure": "a calculated one, made by putting other elements into a structure from the Materials Project or the Crystallography Open Database and relaxing it with the learned potential PET-OMat"}, "ground_state": {"method": "r²SCAN", "program": "dft", "energy_above_hull_meV_per_atom": 96, "magnetic_order": "antiferromagnetic"}, "notes_on_the_results": {"notes": ["With 2% less and more volume (steps of 0.02 in ln V), and the shape and atoms relaxed, in the same magnetic order, the pressure changes by +1.38 and −1.34 GPa, which is a bulk modulus of 68.0 GPa. Each 1% of volume changes a by 0.37%, b by 0.47% and c by 0.16%, and the angles too.", "The integral of the spin density's size, which is 1.70 μB per atom, changes by −2.47% when squeezed and by +2.22% when stretched, so d ln m/d ln V is 1.17.", "The remaining notes are on the crystal's structure and ground state.", "The crystal's relaxation began in space group P6mm with 13 atoms in the primitive cell, and didn't keep that symmetry."]}, "run_times": {"this_property": ["r²SCAN relaxation in a fixed cell, 9 runs (26 atoms, 216 k-points, spin-polarised): from 1.9 min (3 steps) to 3.9 min (5 steps) on 16 vCPUs (AMD EPYC), summing to 25 min."]}}